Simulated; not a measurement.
{"formula": "K2F3", "space_group": "Imma", "property": "electric field gradients and quadrupole couplings", "method": {"name": "r²SCAN", "program": "dft", "known_error": "In our tests on 74 crystals, none a known magnet or with a U, 83 quadrupole couplings lay typically 10% from the measured ones, but small ones can be far off, and in four salts with nearly degenerate d orbitals Fe's Mössbauer splittings were mostly 1.6 to 3 times too large."}, "notes": ["The gradients are for atoms at rest. Vzz is the tensor's principal value of largest size. A coupling is the size of eQVzz/h, for the isotope's tabulated quadrupole moment Q (Stone, IAEA, INDC(NDS)-0833, 2021). A site's number counts its element's sites in the structure's order.", "The gradients are those of the magnetic state, whose order, uneven filling of the orbitals or slight distortion can give a site a gradient or an asymmetry that the structure's symmetry forbids. Where it makes a site's atoms differ, the largest is given. An NQR line leaves out the hyperfine field of that order, which would split it.", "The remaining notes are on the crystal's structure and ground state.", "Where the moments lie on non-metals, the gap in r²SCAN can be far narrower than a hybrid functional's.", "r²SCAN can choose the wrong magnetic order, or give one to a crystal that really has none."], "caution": "The crystal's structure or ground state is in some doubt; see the notes after the results.", "values": {"sites": {"K1": {"Vzz_1e21_V_per_m2": -2.47, "asymmetry": 0.53, "Vzz_axis": "towards a neighbouring F", "isotope": "39K", "quadrupole_coupling_size_MHz": 3.61, "highest_NQR_line_MHz": 1.88}, "K2": {"Vzz_1e21_V_per_m2": -1.58, "asymmetry": 0.07, "Vzz_axis": "along a (towards a neighbouring F)", "isotope": "39K", "quadrupole_coupling_size_MHz": 2.3, "highest_NQR_line_MHz": 1.15}, "F1": {"Vzz_1e21_V_per_m2": 0.24, "asymmetry": 0.21}, "F2": {"Vzz_1e21_V_per_m2": 25.5, "asymmetry": 0.01}}}, "structure": {"cell": {"a": 5.209, "b": 10.115, "c": 7.341}, "sites": [["K", "4a", 0, 0, 0], ["K", "4e", 0, 0.25, 0.4317], ["F", "4e", 0, 0.25, 0.0781], ["F", "8h", 0, 0.0218, 0.6293]], "relaxed_in": "r²SCAN", "starting_structure": "a calculated one from the Alexandria database"}, "ground_state": {"method": "r²SCAN", "program": "dft", "energy_above_hull_meV_per_atom": 21, "magnetic_order": "ferromagnetic", "kind_of_order_is_decided_in_this_method": false}, "notes_on_the_results": {"notes": ["The remaining notes are on the crystal's structure and ground state.", "The magnetic order is undecided, since the lowest states are too close to rank with confidence."]}, "run_times": {"this_property": ["r²SCAN single point with electric field gradients (10 atoms, 192 k-points, spin-polarised): 38 s on 4 vCPUs (Intel Xeon)."]}}